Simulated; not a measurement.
{"formula": "CoIr5", "space_group": "C2/m", "property": "Mössbauer parameters", "of": {"nucleus": "193Ir"}, "method": {"name": "r²SCAN", "program": "dft", "known_error": "These runs use the DFT code's usual PAW data, as the ground state did."}, "notes": ["The hyperfine field rests on the calculated magnetic order, leaves out its orbital and dipolar parts, which can be as large, and isn't given as a value. It has hardly been tested at this nucleus, and may be several times off.", "Spin–orbit coupling is left out, which can move the gradients at and beside Ir. In our tests it moved some heavy elements' by next to nothing, and Bi's in Bi₂Se₃ by over half.", "The gradients are those of the magnetic state, whose order, uneven filling of the orbitals or slight distortion can give a site a gradient or an asymmetry that the structure's symmetry forbids.", "The line was fitted to shifts from −2.26 to +0.26 mm/s, so one outside that range may be further off.", "The remaining notes are on the crystal's structure and ground state.", "r²SCAN puts the magnetic metals Cr, Fe and Co too low in energy beside many of their compounds, so one that has been made can seem unstable, most of all where that element is among its competing phases.", "r²SCAN can give a metal moments that are too large, or that the real one lacks, and can choose the wrong order."], "caution": "Some of these results are doubtful; see the notes after them.", "structure": {"cell": {"a": 11.689, "b": 2.698, "c": 5.383, "beta": 103.24}, "sites": [["Co", "2a", 0, 0, 0], ["Ir", "2c", 0, 0, 0.5], ["Ir", "4i", 0.3343, 0, 0.6705], ["Ir", "4i", 0.3344, 0, 0.1648]], "relaxed_in": "r²SCAN", "starting_structure": "a calculated one from the Alexandria database"}, "values": {"sites": {"Ir1": {"isomer_shift_mm_per_s": 0.33, "quadrupole_splitting_mm_per_s": 0.72, "Vzz_1e21_V_per_m2": 4.53, "asymmetry": 0.46, "Vzz_axis": "along b (towards a neighbouring Ir)", "contact_hyperfine_field_T": null}, "Ir2": {"isomer_shift_mm_per_s": 0.23, "quadrupole_splitting_mm_per_s": 0.5, "Vzz_1e21_V_per_m2": 3.1, "asymmetry": 0.57, "Vzz_axis": "at 90° to its shortest bond (to Ir)", "contact_hyperfine_field_T": null}, "Ir3": {"isomer_shift_mm_per_s": 0.28, "quadrupole_splitting_mm_per_s": 0.26, "Vzz_1e21_V_per_m2": 1.59, "asymmetry": 0.52, "Vzz_axis": "at 86° to its shortest bond (to Ir)", "contact_hyperfine_field_T": null}}, "mean_isomer_shift_mm_per_s": 0.27}, "ground_state": {"method": "r²SCAN", "program": "dft", "energy_above_hull_meV_per_atom": 16, "magnetic_order": "antiferromagnetic"}, "notes_on_the_results": {"notes": ["The parameters are for atoms at rest. Velocities are for the γ ray of 73 keV. The splitting has the sign of eQVzz, for the ground level's tabulated quadrupole moment Q of +751 mb (Stone, IAEA, INDC(NDS)-0833, 2021). A site's number counts its element's sites in the structure's order.", "At Ir1, a coarser mesh of k-points changes the quadrupole splitting by 0.06 mm/s.", "At Ir1 the calculation gives a contact hyperfine field of zero.", "At Ir2, a coarser mesh of k-points changes the quadrupole splitting by 0.06 mm/s.", "At Ir2 the calculation gives a contact hyperfine field of size 16.5 T.", "At Ir3, a coarser mesh of k-points changes the quadrupole splitting by 0.06 mm/s.", "At Ir3 the calculation gives a contact hyperfine field of size 15.5 T.", "By Löwdin's projections in the DFT code, Ir1's d orbitals hold 7.87 electrons, and dxy + dx²−y² − (dxz + dyz)/2 − dz² is +0.10, with z along the axis of Vzz; Ir2's d orbitals hold 7.88 electrons, and dxy + dx²−y² − (dxz + dyz)/2 − dz² is −0.02, with z along the axis of Vzz; Ir3's d orbitals hold 7.90 electrons, and dxy + dx²−y² − (dxz + dyz)/2 − dz² is −0.04, with z along the axis of Vzz. These counts move charge from anions to cations, so they compare only between sites with like neighbours, and to about 0.03 electron. A positive imbalance makes Vzz more positive, but uneven p orbitals, which aren't counted, often outweigh it.", "The isomer shift is against Ir metal, from the density at the nucleus by a straight line that is fitted to the measured shifts of 7 sites. So few sites make the known error itself unsure, and five of them are complex ions, which we calculated in salts of our own choice."]}, "run_times": {"this_property": ["r²SCAN single point with electric field gradients (12 atoms, 1,152 k-points, spin-polarised): 3.1 min on 16 vCPUs (Intel Xeon).", "r²SCAN single point with electric field gradients on a coarser k-mesh as a check (12 atoms, 540 k-points, spin-polarised): 46 s on 16 vCPUs (Intel Xeon).", "r²SCAN single point (12 atoms, 540 k-points, spin-polarised): 46 s on 16 vCPUs (AMD EPYC).", "Together these used 75 vCPU-minutes."]}}